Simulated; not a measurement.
{"formula": "MgPdIn3", "space_group": "P2_1/c", "property": "plasma frequency and Fermi velocity", "method": {"name": "r²SCAN", "program": "The DFT code and BoltzTraP2 26.3.1", "known_error": "In our tests on 28 metals, its plasma frequencies missed the measured ones by 13% in the median and were mostly too high, most of all in the magnets Fe and FeSn, at 1.7 and 2.6 times the measured."}, "notes": ["BoltzTraP2 interpolated the bands from 7775 irreducible k-points. The sums over the Fermi surface are at 300 K, without spin–orbit coupling. The plasma frequency is Drude's, unscreened. All electrons are taken to have one mean free path λ, which isn't calculated. Correlations that make electrons heavier are left out."], "structure": {"cell": {"a": 7.977, "b": 5.822, "c": 9.435, "beta": 105.68}, "sites": [["Mg", "4e", 0.1263, 0.2487, 0.1562], ["Pd", "4e", 0.1958, 0.0055, 0.9207], ["In", "4e", 0.1264, 0.7482, 0.1559], ["In", "4e", 0.3061, 0.0099, 0.4495], ["In", "4e", 0.4939, 0.5021, 0.6698]], "relaxed_in": "r²SCAN", "starting_structure": "a calculated one from the Alexandria database"}, "values": {"plasma_frequency_eV": 5.92, "rms_fermi_velocity_1e5_m_per_s": 8.88, "resistivity_times_mean_free_path_1e-16_ohm_m2": 13.3, "lowest_plasma_frequency_eV": 5.54, "highest_plasma_frequency_eV": 6.24, "resistivity_times_mean_free_path_along_best_axis_1e-16_ohm_m2": 12.0, "resistivity_times_mean_free_path_along_worst_axis_1e-16_ohm_m2": 14.9}, "ground_state": {"method": "r²SCAN", "program": "dft", "energy_above_hull_meV_per_atom": 27, "magnetic_order": "none"}, "notes_on_the_results": {"notes": ["The plasma frequency is 6.24 eV at 20° from a, 5.96 at 20° from the normal to the ab plane and 5.54 along b, with a root mean square of 5.92. On their own k-mesh, these sums have 0.36 states per eV and atom at the Fermi level.", "The resistivity times λ is 12.0 × 10⁻¹⁶ Ω m² at 20° from [10−1], 13.2 at 10° from [101] and 14.9 along b, with a harmonic mean of 13.3."]}, "run_times": {"this_property": ["r²SCAN single point with band energies, 20 runs (20 atoms, 120 k-points): from 23 s (bands at 55 k-points) to 4.2 min (bands at 972 k-points) on 16 vCPUs (Intel Xeon), summing to 49 min.", "BoltzTraP2, band interpolation and Boltzmann transport, 5 runs (20 atoms, 10 bands): from 6 s (55 irreducible k-points) to 45 s (2,745 irreducible k-points) on 4 vCPUs (AMD EPYC), summing to 83 s.", "BoltzTraP2, band interpolation and Boltzmann transport (20 atoms, 10 bands, 7,775 irreducible k-points): 3.2 min on 32 vCPUs (AMD EPYC).", "Together these used 15 vCPU-hours."]}}